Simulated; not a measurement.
{"formula": "Al2Se3", "space_group": "Cc", "property": "point defect", "of": {"defect": "F on Se's site", "site": ["Se", "4a", 0.1352, 0.4152, 0.3644]}, "method": {"name": "r²SCAN+rVV10 supercell at one k-point, searched from several starting structures in PBEsol, corrected for its size, and set against HSE06's band edges", "program": "VASP 6.6.1, with our DFT code for the band edges and the permittivity, and pydefect 0.10.1 for the correction"}, "notes": ["Charges from +1 to −1 were calculated, in a supercell of 50 atoms whose images lie 10.8 Å apart. There, at one mean-value k-point, away from Γ, VASP relaxed 13 defect structures with PBEsol, and then, with r²SCAN+rVV10, the best at each charge that the defect held. A relaxation stops, often at its first step in the second functional, once it is predicted to gain under 4 meV more in the first or 8 meV in the second, and that gain is counted. One that runs out of steps may have up to 50 meV left. The size correction (after Kumagai and Oba) uses a static permittivity of 7.6 to 8.9 by axis. Of three sites it is on the one that is lowest at a charge of +1, by 1.58 and 1.58 eV in PBEsol. Its other charges were started only there, and on another site its levels may differ.", "The remaining notes are on the crystal's structure and ground state.", "A crystal with this formula and space group has been made, but this one began from another, predicted structure, and needn't have the same arrangement of atoms.", "The gap in r²SCAN+rVV10 is typically 20 to 30% too narrow, by our tests."], "caution": "Some of these results are doubtful; see the notes after them.", "structure": {"cell": {"a": 6.68, "b": 11.725, "c": 6.656, "beta": 108.64}, "sites": [["Al", "4a", 0, 0.0847, 0], ["Al", "4a", 0.0314, 0.2525, 0.5026], ["Se", "4a", 0.1352, 0.4152, 0.3644], ["Se", "4a", 0.1457, 0.2542, 0.8877], ["Se", "4a", 0.1586, 0.0792, 0.3837]], "relaxed_in": "r²SCAN+rVV10", "starting_structure": "a calculated one from the Alexandria database"}, "values": {"host_band_gap_eV": 2.97, "stable_charges": [1, -1], "further_charges_may_be_stable": true, "transition_levels": [{"charges": "+1/-1", "above_valence_band_eV": 2.07, "below_conduction_band_eV": 0.9}], "formation_energy_with_fermi_level_at_valence_band_top_eV": {"+1": -0.48, "-1": 3.66}, "formation_energy_with_fermi_level_in_mid_gap_eV": 1.0, "growth_for_these_energies": {"favours_the_defect": "most", "chemical_potentials_from_elements_at_0_K_eV": {"F": -5.21, "Se": -1.65}, "in_equilibrium_with": ["elemental Al", "solid AlF₃ from the Materials Project"]}}, "ground_state": {"method": "r²SCAN+rVV10", "program": "our DFT code", "energy_above_hull_meV_per_atom": 5, "magnetic_order": "none"}, "notes_on_the_results": {"notes": ["Aligned by the mean electrostatic potential, HSE06's valence-band top lies 0.35 eV below r²SCAN+rVV10's, and its conduction-band bottom 0.14 eV above r²SCAN+rVV10's, whose gap is 2.48 eV with the supercell's settings. Unless it is said below, a deep level stays put while those edges move, so its depth changes by that edge's shift.", "The level (+1/−1) takes more than one electron at once, but there the charge 0 lies 0.06 eV higher with its electron self-trapped (and its self-interaction taken out), so near that a negative U isn't shown.", "At a charge of +1, it has 2 Al at 1.84 Å, where Se had 2 Al at 2.31 Å, and lies 1.0 Å off the site. At a charge of −1, it has 1 Al at 1.69 Å, where Se had 2 Al at 2.31 Å (of which 1 Al is now 3.07 Å away), and lies 1.2 Å off the site.", "The following capture's numbers are only for information, and aren't settled, since one of its two states is never stable. At a charge of 0 the defect can capture a hole from the valence-band top, which frees 2.13 eV. The atoms then move, by 6.2 amu^½ Å in mass-weighted distance, and give 1.06 eV to phonons, so the emission peaks at 1.07 eV. Of that relaxation, 0.10 eV is the correction for the cell's size, mostly for the ions' polarisation beyond it. The motion and its forces are only those within the cell. By the forces that set off that motion, the phonons' mean energy is 30 meV, and so the Huang–Rhys factor is 36. That makes the band 0.42 eV wide at half its height in the cold, and 0.58 eV at 300 K. The two states' parabolas cross 0.27 eV up, which is the classical barrier to capture without light. Any error in HSE06's gap passes into these energies. This capture is at the level (+1/0), 2.13 eV above the valence-band top and 0.84 eV below the conduction-band bottom. That isn't among the levels above, since the state at a charge of 0 misses being stable by 0.06 eV where it comes nearest. In that state the electron traps itself. 38% of its orbital is on one Al, with 38% in all on three Se and 7% on one F nearby. The Al's bond to F, of 1.84 Å, lengthens by 0.21 Å, and its 3 bonds to Se, of 2.39 Å, lengthen by between 0.14 and 0.18 Å. The Al moves 0.41 Å relative to those neighbours.", "With the Fermi level at the valence-band top, the formation energy is 1.65 eV at a charge of 0. By these runs that charge is never stable.", "F₂ is taken as no richer than at 1000 K and 1 bar, and all else is at 0 K. With the Fermi level less than 0.48 eV above the valence-band top its energy is below zero, so it would form until it had pushed the Fermi level back.", "Only the nearest neighbours are listed, so longer bonds may be left out. HSE06 often makes so wide a gap too narrow, by a few tenths of an eV or, in the widest, by over 2 eV, so levels may lie further from one edge or both than is given, and one just inside the true gap may be missed. The edges' error also passes into the formation energies of charged states, and of those with a shallow or localised carrier.", "The remaining notes are on the crystal's structure and ground state.", "The crystal lies 5 meV per atom above another structure of this formula, one built by analogy with a form of GaCrSe₃, in space group Pnma."], "on_the_method": {"known_error": "Twenty donors' levels were 0.15 eV from measured ones on average, but the seven deeper than 0.1 eV were 0.4 off and the worst 1.4; formation energies were 0.5 eV off for Schottky and Frenkel pairs, nearly all in halides, and a like calculation of neutral oxygen vacancies was 0.8 eV off."}}, "run_times": {"this_property": ["Our DFT code, r²SCAN single point, 2 runs (10 atoms): 12 s (36 k-points) and 28 s (180 k-points) on 4 vCPUs (AMD EPYC).", "Our DFT code, r²SCAN single point with band energies (10 atoms, 36 k-points, bands at 97 k-points): 10 s on 16 vCPUs (AMD EPYC).", "Our DFT code, r²SCAN single point with band energies, 2 runs (10 atoms): 12 s (36 k-points, bands at 11 k-points) and 21 s (80 k-points, bands at 4 k-points) on 4 vCPUs.", "Our DFT code, HSE06 single point (10 atoms, 36 k-points): 47 s on 16 vCPUs (Intel Xeon).", "Our DFT code, r²SCAN DFPT Γ-point phonons, permittivity and Born charges with their ground state (10 atoms, 4×4×4 k-mesh, further k-points of its own for the field's response): 72 s on 16 vCPUs (Intel Xeon).", "pydefect, finite-size charge corrections, 15 runs: 2 to 4 s each on 4 vCPUs (AMD EPYC), summing to 37 s.", "Its runs, timed or not, include those on the perfect crystal, and any on an element, but not those behind its hull of competing phases."]}}